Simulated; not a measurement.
{"series": "Mo in place of the oxide's cation in the middle of the oxide, for monoclinic HfO₂ between electrodes, by the electrode", "what_changes": "the electrode", "about": "These values are gathered from the members' own records, and the series may have further members that aren't given here. A pair of members is compared in the methods that have both. The methods disagree on it if two put it in opposite orders, each by more than any stated margin, and it's otherwise too close to tell if one is within that margin. Signs are counted likewise. A percentage is null where the mean size is within the margin. Agreement between methods doesn't show that they're right.", "quantities": [{"quantity": "the formation energy at the electrode's Fermi level, with atoms from their elements, in eV", "methods_and_checks": ["Plane-wave PAW DFT, with waves that fade out about a cutoff of 510 eV and end at 561, a shifted 2×2×1 k-mesh and 0.2 eV of Gaussian smearing, extrapolated to none. The meta-GGA r²SCAN relaxed all the atoms, and so did the screened hybrid HSE06 for a defect that was put over 3.5 Å into the oxide. The other values, with the meta-GGA LAK's and the GGA PBEsol's, are single points on r²SCAN's structures. Each functional's last run had a search for lower electronic states, and a free spin unless a note says otherwise. A hybrid gives the oxide the widest gap of these, and is the least suited to the metal. Against 10 measured barriers for electrons, in stacks with stoichiometric interfaces, HSE06 was 1.34 eV off on average (42% of their size), mostly too low. That failed our check, as it did no better between like cases than predicting no change. Against 8 measured barriers for electrons, in stacks with oxidised interfaces, HSE06 was 0.80 eV off on average (25% of their size), mostly too low. That failed our check, as it did no better between like cases than predicting no change. A defect's shift of the barrier had the measured sign in 9 of 9 cases in HSE06, as a median over sites, though 7 of those medians were under 0.1 eV. No formation energy or size of a shift was checked. The members also differ in their sites' own bonding. Each stack has its own density, of 6 to 11 × 10¹³ defects per cm², and no energy is corrected to a lone defect."], "members": [{"member": "Mo(110) with 5.6 more O per nm², on the oxide's (010) face, 10.5 Å from the electrode's outer plane at interface 2, in the monoclinic HfO₂, where Hf161 had seven O", "note": "Its charge state is −1 in HSE06 and 0 in r²SCAN. In HSE06 charge 0 is only 0.04 eV higher. In LAK charge 0 is only 0.03 eV higher.", "HSE06": 5.67, "LAK": 5.35, "r²SCAN": 5.81}, {"member": "Mo(110), on the oxide's (010) face, 10.4 Å from the electrode's outer plane at interface 1, in the monoclinic HfO₂, where Hf156 had seven O", "note": "Its charge state is −1 in HSE06, LAK and r²SCAN. In r²SCAN charge 0 is only 0.08 eV higher.", "HSE06": 5.55, "LAK": 5.21, "r²SCAN": 5.75}], "agreement": {"margin": 0.05, "all methods": {"on_each_member's_sign": {"agree": 2, "disagree": 0}, "on_each_pair's_order": {"agree": 1, "disagree": 0}}, "LAK against HSE06": {"on_each_member's_sign": {"agree": 2, "disagree": 0}, "on_each_pair's_order": {"agree": 1, "disagree": 0}, "mean_difference": -0.33, "mean_absolute_difference_as_percent_of_the_mean_size": 5.9, "mean_absolute_difference_in_changes_between_members_as_percent_of_their_mean_size": 16.7}, "r²SCAN against HSE06": {"on_each_member's_sign": {"agree": 2, "disagree": 0}, "on_each_pair's_order": {"agree": 1, "disagree": 0}, "mean_difference": 0.17, "mean_absolute_difference_as_percent_of_the_mean_size": 3.0, "mean_absolute_difference_in_changes_between_members_as_percent_of_their_mean_size": 50.0}}}]}